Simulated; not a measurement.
{"formula": "Cs2RbYBr6", "space_group": "P2_1/c", "property": "electric field gradients and quadrupole couplings", "method": {"name": "r²SCAN+rVV10", "program": "dft", "known_error": "In our tests on 74 crystals, 83 quadrupole couplings of various elements lay typically 10% from the measured ones, and within 25% four times in five, though small ones can be far off."}, "notes": ["The gradients are for atoms at rest. Vzz is the tensor's principal value of largest size. A coupling is the size of eQVzz/h, for the isotope's tabulated quadrupole moment Q (Stone, IAEA, INDC(NDS)-0833, 2021). A site's number counts its element's sites in the structure's order.", "The remaining notes are on the crystal's structure and ground state.", "The gap of a halide in r²SCAN+rVV10 is typically 25 to 35% too narrow, by our tests."], "structure": {"cell": {"a": 7.902, "b": 8.659, "c": 14.13, "beta": 123.43}, "sites": [["Cs", "4e", 0.2226, 0.0772, 0.7527], ["Rb", "2a", 0, 0, 0], ["Y", "2d", 0.5, 0, 0.5], ["Br", "4e", 0.1654, 0.1679, 0.4611], ["Br", "4e", 0.2909, 0.7209, 0.4562], ["Br", "4e", 0.355, 0.0201, 0.2708]], "relaxed_in": "r²SCAN+rVV10", "starting_structure": "a calculated one from the Alexandria database"}, "values": {"sites": {"Cs": {"Vzz_1e21_V_per_m2": -2.87, "asymmetry": 0.42, "isotope": "133Cs", "quadrupole_coupling_size_MHz": 0.238, "highest_NQR_line_MHz": 0.05}, "Rb": {"Vzz_1e21_V_per_m2": 1.34, "asymmetry": 0.52, "isotope": "87Rb", "quadrupole_coupling_size_MHz": 4.32, "highest_NQR_line_MHz": 2.25}, "Y": {"Vzz_1e21_V_per_m2": 0.88, "asymmetry": 0.45}, "Br1": {"Vzz_1e21_V_per_m2": 7.85, "asymmetry": 0.3, "Vzz_axis": "towards a neighbouring Y", "isotope": "79Br", "quadrupole_coupling_size_MHz": 58.6, "highest_NQR_line_MHz": 29.7}, "Br2": {"Vzz_1e21_V_per_m2": 8.75, "asymmetry": 0.41, "Vzz_axis": "towards a neighbouring Y", "isotope": "79Br", "quadrupole_coupling_size_MHz": 65.3, "highest_NQR_line_MHz": 33.6}, "Br3": {"Vzz_1e21_V_per_m2": 7.95, "asymmetry": 0.28, "Vzz_axis": "towards a neighbouring Y", "isotope": "79Br", "quadrupole_coupling_size_MHz": 59.3, "highest_NQR_line_MHz": 30.0}}}, "ground_state": {"method": "r²SCAN+rVV10", "program": "dft", "energy_above_hull_meV_per_atom": 24, "magnetic_order": "none"}, "notes_on_the_results": {"notes": ["By Löwdin's projections, Br1's p orbital along the axis of Vzz holds 1.79 electrons, and the two across it 1.85 each on average; Br2's p orbital along the axis of Vzz holds 1.78 electrons, and the two across it 1.86 each on average; Br3's p orbital along the axis of Vzz holds 1.79 electrons, and the two across it 1.85 each on average. These counts move charge from anions to cations, so they compare only between sites with like neighbours, and to about 0.03 electron. In our tests an imbalance of under 0.2 electron followed the gradient poorly."]}, "run_times": {"this_property": ["r²SCAN+rVV10 single point with electric field gradients (20 atoms, 60 k-points): 16 s on 16 vCPUs (Intel Xeon).", "r²SCAN+rVV10 single point (20 atoms, 60 k-points): 26 s on 16 vCPUs (Intel Xeon).", "Together these used 11 vCPU-minutes."]}}